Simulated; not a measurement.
{"formula": "RuAs2", "space_group": "Pnnm", "property": "relaxed structure and ground state", "method": {"name": "PBE", "program": "dft", "in_general": "The crystal is relaxed with density functional theory in a plane-wave PAW code, using PBE, a GGA functional, with spin. DFT starts from a learned potential's guess (PET-MAD or PET-OMat) where that lies near the starting structure, and from the starting structure too where the guess goes far. A few collinear magnetic orders are tried wherever a moment survives, and the relaxation keeps the starting symmetry unless such an order lowers it. All this is at 0 K, for perfectly ordered crystals, without zero-point energy, spin–orbit coupling, a Hubbard U or long-range dispersion forces."}, "structure": {"cell": {"a": 5.482, "b": 6.239, "c": 3.01}, "sites": [["Ru", "2a", 0, 0, 0], ["As", "4g", 0.1709, 0.3654, 0]], "relaxed_in": "PBE", "starting_structure": "a measured one from the Crystallography Open Database", "before_relaxation": {"space_group": "Pnnm", "cell": {"a": 5.428, "b": 6.183, "c": 2.968}, "sites": [["Ru", "2a", 0, 0, 0], ["As", "4g", 0.17, 0.3666, 0]]}}, "values": {"volume_Å3_per_atom": 17.16, "density_g_per_cm3": 8.09, "formation_energy_eV_per_atom": -0.383, "band_gap_eV": 0.45, "least_direct_gap_eV": 0.78, "magnetic_order": "none"}, "measured": ["Measured at an unlisted temperature: a = 5.428 Å, b = 6.183 Å and c = 2.968 Å (Acta Chemica Scandinavica A 31, 253, 1977; COD 9009914). The relaxed volume is 3.4% larger. In the measured cell, the relaxed fractional coordinates put every atom within 0.01 Å of its measured place."], "notes_on_the_results": {"notes": ["Relaxed RuAs₂: space group Pnnm, 6 atoms in the primitive cell, 17.16 Å³ per atom, 8.09 g/cm³", "Neighbours: Ru has 6 As (2 at 2.46 and 4 at 2.50 Å) and 2 Ru at 3.01 Å [RuAs₆ octahedron, angles 74 to 106°]. As has 3 Ru (1 at 2.46 and 2 at 2.50 Å) and 1 As at 2.52 Å.", "Formation energy: −0.383 eV per atom, from hcp Ru (space group P6_3/mmc) and grey As (space group R-3m).", "Magnetism: no moments survive from a start with parallel spins.", "Band gap (PBE): 0.45 eV, indirect, from a point near k = (0.5, 0.5, 0.16) to a point near k = (0, 0, 0.25). The least direct gap is 0.78 eV, at a point near k = (0, 0.25, 0.26). Here k is in the reciprocal axes of the conventional cell."]}, "run_times": {"this_calculation": ["PBE single point, 3 runs (6 atoms): from 4 s (90 k-points, spin-polarised) to 9 s (384 k-points) on 4 vCPUs (AMD EPYC), summing to 17 s.", "PBE relaxation (6 atoms, 168 k-points, 6 steps): 10 s on 4 vCPUs (AMD EPYC).", "PBE single point with band energies, 5 runs (6 atoms, 224 k-points): from 4 s (bands at 42 k-points) to 7 s (bands at 206 k-points) on 4 vCPUs (AMD EPYC), summing to 25 s.", "Together these used 3.5 vCPU-minutes."]}}